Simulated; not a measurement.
{"formula": "Mg2Fe3Sn", "space_group": "R-3m", "property": "orbital make-up of the electronic states", "method": {"name": "r²SCAN, with Löwdin's projections of the states", "program": "our DFT code", "known_error": "In our tests on 61 crystals, our DFT code and VASP agreed within 0.05 eV on a centre and 1 point on a share nine times in ten, but another choice of orbitals often changes a share by 10 to 60% of itself, and typically moves a centre by 0.1 eV, or by 0.3 for an early metal's d and 0.7 for a metal's p."}, "notes": ["Our DFT code projects the states on free atoms' orbitals, made orthogonal by Löwdin's method, and our own script averages over energy, so counts and shares are approximate.", "A shell's centre is the mean energy of the middle 80% of its filled states, over all its element's atoms, and its marks are the means around their 10% and 90% points. Its count includes its share of the bonds, so a formally empty shell has one too.", "Energies are from the Fermi level, and states are counted down to −12 eV, or −17 for Sn 5s and Sn 5p. A shell may have gaps between its marks, so its centre is a mean and needn't be a level. Weight in a distant band can pull a mark far out, and the centre too.", "Densities of states are of both spins, and are converged to about 5%, except beside narrow peaks and in dips. Those at the Fermi level are averaged over about 0.1 eV, so beside a steep edge they take in its tail.", "The rest of the states lies in shells that aren't named, such as most elements' outer s, or in no orbital, as between the atoms. Most metals' empty p shells aren't projected on, so their neighbours' counts and shares take in part of that weight.", "These states are calculated without spin–orbit coupling, which would split Sn 5p.", "The remaining notes are on the crystal's structure and ground state.", "r²SCAN puts the magnetic metals Cr, Fe and Co too low in energy beside many of their compounds, so one that has been made can seem unstable, most of all where that element is among its competing phases.", "r²SCAN can give a metal moments that are too large, or that the real one lacks, and can choose the wrong order."], "values": {"filled_shells": {"Fe 3d": {"electrons_per_atom": 6.8, "centre_eV": -2.51, "lower_mark_eV": -4.1, "upper_mark_eV": -0.7}, "Sn 5s": {"electrons_per_atom": 1.5, "centre_eV": -8.52, "lower_mark_eV": -9.8, "upper_mark_eV": -3.7}, "Sn 5p": {"electrons_per_atom": 3.7, "centre_eV": -3.79, "lower_mark_eV": -5.9, "upper_mark_eV": -1.3}}, "states_at_the_fermi_level_per_eV_per_atom": 0.71, "mean_states_per_eV_per_atom_in_ranges_from_the_fermi_level": {"−1.5 to 0 eV": 0.82, "−0.3 to 0 eV": 0.72, "0 to 0.3 eV": 0.72, "0 to 1.5 eV": 0.53}, "shares_at_the_fermi_level_percent": {"Fe 3d": 62, "Sn 5p": 4, "Sn 5s": 1, "the rest": 32}, "states_at_the_fermi_level_per_eV_per_atom_of_its_element": {"Fe 3d": 0.88, "Sn 5s": 0.043, "Sn 5p": 0.18}}, "structure": {"cell": {"a": 5.153, "c": 12.914}, "sites": [["Mg", "6c", 0, 0, 0.381], ["Fe", "9d", 0.5, 0, 0.5], ["Sn", "3a", 0, 0, 0]], "relaxed_in": "r²SCAN", "starting_structure": "a guess, made by putting other elements into a structure that a learned potential had relaxed, and scaling its cell"}, "ground_state": {"method": "r²SCAN", "program": "our DFT code", "energy_above_hull_meV_per_atom": 230, "magnetic_order": "antiferromagnetic"}, "notes_on_the_results": {"notes": ["Within 1.5 eV of the Fermi level the density of states, per eV and atom and averaged over about 0.1 eV, is highest (1.08) at −0.95 eV. Within 1.5 eV of the Fermi level it is lowest (0.28) at +0.55 eV."]}, "run_times": {"this_property": ["Our DFT code, r²SCAN single point with density of states (12 atoms, 8×8×8 k-mesh, 15×15×15 k-mesh for the density of states, spin-polarised): 48 s on 16 vCPUs (AMD EPYC)."]}}